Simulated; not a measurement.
{"formula": "Y5Ni2Bi", "space_group": "I4/mcm", "property": "surface energy and work function", "of": {"face": "(0 0 1)", "termination": "half a plane of Bi, with 2 Y at 1.56 Å beneath it as cut"}, "method": {"name": "r²SCAN on a slab", "program": "dft", "known_error": "In our r²SCAN tests, work functions were 0.2 eV too low on average and up to 0.7 (37 faces of 16 crystals), and five elements' mean surface energies within 21% of measurement; compounds' are untested."}, "notes": ["The surface stress is rough: in our test on one face of a metal, it went from 0.8 to 1.9 N/m with the mesh and the thickness.", "The cut leaves half of one plane on each side, and a face that ends in a whole plane can have very different values.", "The cut breaks 16.8 Y–Bi (3.31 to 3.36 Å) bonds per nm², for the two new faces together.", "The slab is bare and stoichiometric. A learned potential (PET-OMat) chose its cut and starting positions, from which r²SCAN relaxed it. A reconstruction may have been missed, and no other thickness was tried.", "The values leave out spin–orbit coupling."], "values": {"surface_energy_J_per_m2": 0.8, "work_function_eV": 3.76, "tensile_surface_stress_averaged_over_directions_N_per_m": 0.3, "outer_atoms_move_out_from_slab_middle_A": {"Bi": -0.1}}, "structure": {"cell": {"a": 7.719, "c": 13.444}, "sites": [["Y", "4c", 0, 0, 0], ["Y", "16l", 0.1554, 0.6554, 0.1343], ["Ni", "8h", 0.3681, 0.8681, 0], ["Bi", "4a", 0, 0, 0.25]], "relaxed_in": "r²SCAN", "starting_structure": "a calculated one from the Materials Project", "slab": {"atoms": 64, "thickness_A": 13.4, "surface_cell": {"a": 7.72, "b": 15.44, "gamma": 90.0}}}, "ground_state": {"method": "r²SCAN", "program": "dft", "energy_above_hull_meV_per_atom": 24, "magnetic_order": "none"}, "notes_on_the_results": {"notes": ["Another cut of this face gives 0.82 J/m², as the mean of its two sides."]}, "run_times": {"this_property": ["The learned potential PET-OMat, first guess at the structure, which DFT may not use (16 atoms): 13 s on 4 vCPUs (AMD EPYC).", "The learned potential PET-OMat, screening and relaxations of candidate slabs, 3 runs (at most 112 atoms): from 62 s (1 face) to 4.2 min (13 faces) on 16 vCPUs, summing to 6.6 min.", "r²SCAN relaxation in a fixed cell, 7 runs (cell with vacuum): from 35 s (32 atoms, 25 k-points, 4 steps) to 3.3 min (32 atoms, 25 k-points, 11 steps) on 16 vCPUs (AMD EPYC), summing to 16 min.", "r²SCAN single point, 13 runs: from 31 s (32 atoms, 49 k-points, cell with vacuum) to 2.6 min (64 atoms, 28 k-points, cell with vacuum) on 16 vCPUs (AMD EPYC), summing to 17 min.", "Together these used 11 vCPU-hours.", "These runs were for 7 cuts of its faces together."]}}